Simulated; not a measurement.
{"formula": "Nb12SnSb3", "space_group": "Pmmm", "property": "relaxed structure and formation energy", "method": {"name": "r²SCAN", "program": "dft", "known_error": "On alloys and other crystals with few anions or none in our tests, it missed measured formation enthalpies by 0.05 eV per atom and volumes by 1.5% on average. Its competing phases and elements may have used any of our builds. Put on one zero, their energies agreed within 0.13 meV per atom in nine of ten, but about one magnetic run in fifty ended in another state."}, "notes": ["A learned potential took the relaxation's first steps, and DFT finished it. No distortion of lower symmetry was looked for, except any that an order of spins or orbitals brings, so the crystal may be unstable against one.", "The values with spin–orbit coupling rest on a further run, with no atom moved. All the others leave it out.", "The hull is built from a list of measured and predicted phases of these elements, in the same method. Most of those were relaxed by a learned potential and then loosely by DFT, which in a few left the potential's cell as it was.", "In our tests the cohesive energies of 22 transition metals missed by 0.4 eV per atom on average, and a compound carries its elements' errors in proportion.", "The states at the Fermi level are averaged over about 0.1 eV.", "A label such as Nb1 counts that element's sites, in the structure's order.", "The formation energy is relative to bcc Nb, grey Sn and rhombohedral Sb.", "Our list of phases has no other structure of this formula, so none was compared.", "r²SCAN puts grey tin, the reference for Sn, about 0.1 eV per atom too far below white tin, the metal (against the real difference in Mehl et al., arXiv:2010.07168). So a metal's formation energy can be about 0.1 eV too high for each Sn atom, as our fit to measured intermetallics also finds, with a wide scatter. That changes its energy above the hull only where elemental Sn is a competing phase."], "structure": {"cell": {"a": 5.287, "b": 5.287, "c": 10.575}, "sites": [["Nb", "2m", 0, 0.2478, 0], ["Nb", "2n", 0, 0.2491, 0.5], ["Nb", "2s", 0.5, 0, 0.1259], ["Nb", "2s", 0.5, 0, 0.3746], ["Nb", "4x", 0.2487, 0.5, 0.2512], ["Sn", "1f", 0.5, 0.5, 0], ["Sb", "1h", 0.5, 0.5, 0.5], ["Sb", "2q", 0, 0, 0.2497]], "relaxed_in": "r²SCAN", "before_relaxation": {"source": "a guess, made by putting other elements into another crystal's structure, and relaxing or resizing it with learned potentials", "space_group": "Pmmm", "cell": {"a": 5.295, "b": 5.296, "c": 10.605}, "sites": [["Nb", "2m", 0, 0.2475, 0], ["Nb", "2n", 0, 0.2502, 0.5], ["Nb", "2s", 0.5, 0, 0.1261], ["Nb", "2s", 0.5, 0, 0.375], ["Nb", "4x", 0.2491, 0.5, 0.2512], ["Sn", "1f", 0.5, 0.5, 0], ["Sb", "1h", 0.5, 0.5, 0.5], ["Sb", "2q", 0, 0, 0.2508]]}}, "values": {"formation_energy_eV_per_atom": -0.33, "energy_above_hull_meV_per_atom": 0, "cohesive_energy_eV_per_atom": 5.84, "band_gap_eV": 0.0, "states_at_fermi_level_per_eV_per_atom": 0.76, "unenhanced_sommerfeld_coefficient_mJ_per_K2_per_mol_of_atoms": 1.79, "density_g_per_cm3": 8.98, "volume_Å3_per_atom": 18.47, "magnetic_order": "none", "formation_energy_with_spin_orbit_eV_per_atom": -0.33, "band_gap_with_spin_orbit_eV": 0.0, "states_at_fermi_level_with_spin_orbit_per_eV_per_atom": 0.76, "dimensions_of_bonding": 3, "is_polar": false, "nearest_neighbours_Å": {"Nb–Nb": 2.62, "Nb–Sb": 2.95, "Nb–Sn": 2.96}, "neighbours": {"Nb1 and Nb3": "10 Nb (2 at 2.62 to 2.67 and 8 at 3.24 to 3.25 Å), 2 Sb at 2.95 Å and 2 Sn at 2.96 Å", "Nb2 and Nb4": "10 Nb (2 at 2.63 to 2.65 and 8 at 3.23 to 3.24 Å) and 4 Sb at 2.96 Å", "Nb5": "10 Nb (2 at 2.63 to 2.66 and 8 at 3.23 to 3.25 Å), 3 Sb at 2.95 Å and 1 Sn at 2.97 Å", "Sn": "12 Nb (8 at 2.96 and 4 at 2.97 Å) [icosahedron]", "Sb1 and Sb2": "12 Nb at 2.95 to 2.96 Å [icosahedron]"}, "lowest_mixture_of_other_formulas": [{"formula": "Nb3Sb", "space_group": "Pm-3n", "share_of_atoms": 0.5, "formation_energy_eV_per_atom": -0.364, "structure_is_from": "the Materials Project"}, {"formula": "Nb6SnSb", "space_group": "Pm-3", "share_of_atoms": 0.5, "formation_energy_eV_per_atom": -0.297, "structure_is_from": "OQMD"}], "energy_above_that_mixture_meV_per_atom": 0}, "notes_on_the_results": {"notes": ["The relaxed crystal is itself among the listed phases, one built by analogy with a form of Ti₁₂SnSb₃.", "No lower state came from starting with parallel spins."]}, "run_times": {"relaxation_and_ground_state": ["The learned potential PET-MAD, first guess at the structure, which DFT may not use (16 atoms): 22 s on 4 vCPUs (AMD EPYC).", "r²SCAN single point, 2 runs (16 atoms): 20 s (36 k-points, spin-polarised) and 20 s (144 k-points, light settings) on 4 vCPUs (AMD EPYC).", "r²SCAN single point, 3 runs (16 atoms): from 10 s to 15 s (both of those: 144 k-points, spin-polarised, light settings) on 16 vCPUs (AMD EPYC), summing to 38 s.", "r²SCAN relaxation (16 atoms, 144 k-points, 4 steps): 13 s on 16 vCPUs (AMD EPYC).", "r²SCAN single point with band energies (16 atoms, 144 k-points, bands at 162 k-points): 18 s on 16 vCPUs (AMD EPYC).", "r²SCAN single point with density of states (16 atoms, 64 k-points, 512-point k-mesh for the density of states): 12 s on 16 vCPUs (AMD EPYC).", "r²SCAN+SOC single point with density of states (16 atoms, 64 k-points, 512-point k-mesh for the density of states): 50 s on 16 vCPUs (AMD EPYC).", "Together these used 39 vCPU-minutes."]}}